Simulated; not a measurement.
{"formula": "Gd3MnGaS7", "space_group": "P6_3", "property": "effective masses", "method": {"name": "r²SCAN without spin–orbit coupling or phonons, as the bare bands' conductivity masses, averaged over each edge's carriers at 300 K", "program": "The DFT code and BoltzTraP2 26.3.1"}, "notes": ["A carrier's mass is the harmonic mean over directions.", "The distance to the next band is the least at one k-point, among the states within 0.1 eV of the edge.", "The masses are averaged over magnetic domains.", "Spin–orbit coupling on its heavy atoms can change the masses markedly.", "The moments are held in their order, which a real crystal may have lost at 300 K. Another order, even of nearly the same energy, can halve or double a heavy mass.", "The remaining notes are on the crystal's structure and ground state.", "r²SCAN can choose the wrong magnetic order, or give one to a crystal that really has none."], "caution": "Some of these results are doubtful; see the notes after them.", "structure": {"cell": {"a": 9.771, "c": 6.157}, "sites": [["Gd", "6c", 0.1519, 0.3787, 0], ["Mn", "2a", 0, 0, 0.3163], ["Ga", "2b", "1/3", "2/3", 0.4237], ["S", "2b", "1/3", "2/3", 0.7886], ["S", "6c", 0.0917, 0.5718, 0.2677], ["S", "6c", 0.1022, 0.2407, 0.5816]], "relaxed_in": "r²SCAN", "starting_structure": "a calculated one from the Materials Project"}, "values": {"electron_mass_mₑ": 4.7, "electron_masses_by_direction_mₑ": {"in the ab plane": 49, "along c": 1.7}, "electron_density_of_states_mass_mₑ": 7.5, "effective_density_of_conduction_states_at_300_K_per_cm3": 5.1e+20, "distance_to_the_next_conduction_band_of_its_spin_eV": 0.0, "hole_mass_mₑ": 4.8, "hole_masses_by_direction_mₑ": {"in the ab plane": 6.8, "along c": 3.0}, "hole_density_of_states_mass_mₑ": 5.8, "effective_density_of_valence_states_at_300_K_per_cm3": 3.5e+20, "distance_to_the_next_valence_band_of_its_spin_eV": 0.0}, "ground_state": {"method": "r²SCAN", "program": "dft", "energy_above_hull_meV_per_atom": 1, "magnetic_order": "antiferromagnetic"}, "notes_on_the_results": {"notes": ["The magnetic cell is twice as large as the crystal's primitive cell. That folds the bands, so the next band can be the same one, brought from another wavevector.", "The remaining notes are on the crystal's structure and ground state.", "Without a U, the gap in r²SCAN of a compound with moments on an open d shell can be several times too narrow."], "on_the_method": {"known_error": "We have no test on magnets or on bands as narrow as its electrons' and holes', whose masses depend strongly on the functional, and whose real carriers often hop as small polarons."}}, "run_times": {"this_property": ["r²SCAN single point with band energies, 10 runs (48 atoms, 48 k-points, spin-polarised): from 83 s (bands at 2 k-points) to 12 min (bands at 160 k-points) on 16 vCPUs (AMD EPYC), summing to 70 min.", "BoltzTraP2, band interpolation and Boltzmann transport (48 atoms, 92 bands, 451 irreducible k-points): 22 s on 4 vCPUs (AMD EPYC).", "Together these used 19 vCPU-hours."]}}